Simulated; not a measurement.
{"formula": "ZrP2O7", "space_group": "Pnnm", "property": "point defect", "of": {"defect": "Mn on Zr's site"}, "method": {"name": "HSE06 supercell at one k-point, with the atoms held where r²SCAN left them after a search in PBEsol, and corrected for its size", "program": "VASP 6.6.1, with our DFT code for the band gap and the permittivities, and pydefect 0.10.1 for the correction", "known_error": "Twelve levels of V to Ni in five semiconductors, none an oxide or halide, lay 0.2 eV too near the valence band on average and up to 0.75."}, "notes": ["Charges from +3 to −3 were calculated, in a supercell of 80 atoms whose images lie 10.9 Å apart. There, at one mean-value k-point, away from Γ, VASP relaxed 42 defect structures with PBEsol, and then, with r²SCAN, the best at each charge that the defect held. A relaxation stops, often at its first step in the second functional, once it is predicted to gain under 4 meV more in the first or 8 meV in the second, and that gain is counted. One that runs out of steps may have up to 50 meV left. The size correction (after Kumagai and Oba) uses a static permittivity of 7.8 to 8.3 by axis.", "VASP then ran HSE06 on five of the defect's structures and on the perfect cell, with the atoms held. Those are the states that were stable in r²SCAN or might become so, with any other spin that lay lowest in PBEsol but that neither of the two could hold, and the hybrid hasn't tested any other charge. The valence-band top is the perfect cell's highest level, moved by r²SCAN's step from its k-point to the true top, and the gap of 6.1 eV is HSE06's by our DFT code.", "Only the nearest neighbours are listed, so longer bonds may be left out.", "The remaining notes are on the crystal's structure and ground state.", "A real form can lie above another if it is made at high pressure or temperature. DFT can also misrank two forms, as r²SCAN puts rutile above anatase, and hcp Co above bcc.", "The gap in r²SCAN is typically 20 to 30% too narrow, by our tests."], "caution": "Some of these results are doubtful; see the notes after them.", "structure": {"cell": {"a": 6.797, "b": 8.482, "c": 5.442}, "sites": [["Zr", "2a", 0, 0, 0], ["P", "4g", 0.1889, 0.3932, 0], ["O", "2c", 0, 0.5, 0], ["O", "4g", 0.1189, 0.2242, 0], ["O", "8h", 0.198, 0.933, 0.2691]], "relaxed_in": "r²SCAN", "starting_structure": "a measured one from the Crystallography Open Database"}, "values": {"host_band_gap_eV": 6.07, "stable_charges": [0, -1, -2], "further_charges_may_be_stable": true, "transition_levels": [{"charges": "0/-1", "above_valence_band_eV": 1.49, "below_conduction_band_eV": 4.58}, {"charges": "-1/-2", "above_valence_band_eV": 3.14, "below_conduction_band_eV": 2.93}]}, "ground_state": {"method": "r²SCAN", "program": "our DFT code", "energy_above_hull_meV_per_atom": 19, "magnetic_order": "none"}, "notes_on_the_results": {"notes": ["The perfect crystal gains by a distortion that a defect or a carrier set off in another calculation, so it is probably unstable at 0 K, and these numbers are for the undistorted form.", "As the Fermi level rises through the gap, the defect's charge goes from 0 to −1, then −2. (0/−1) lies 1.49 eV above the valence-band top and 4.58 eV below the conduction-band bottom. (−1/−2) lies 3.14 eV above the valence-band top and 2.93 eV below the conduction-band bottom. No positive state was found to be stable in the gap (though +1 misses by under 0.01 eV).", "Counting from the valence-band top, the study from r²SCAN's energies, in the same gap, has (0/−1) at 2.29 eV; (−1/−2) at 3.50 eV.", "At a charge of 0, with three unpaired electrons and 95% of the atoms' spin on one Mn, it has 6 O at 1.91 Å, where Zr had 6 O at 2.07 Å. At a charge of −1, with four unpaired electrons and 96% of the atoms' spin on one Mn, it has 6 O at 1.94 to 2.13 Å, where Zr had 6 O at 2.07 Å. At a charge of −2, with five unpaired electrons and 97% of the atoms' spin on one Mn, it has 6 O at 2.17 to 2.25 Å, where Zr had 6 O at 2.07 Å.", "At a charge of +3 and −3 at least one starting structure didn't settle, or rearranged the whole cell, and is left out. Where Mn has a partly filled d or f shell, its levels are less sure, since its structures and spins come from semilocal functionals, and a hybrid too can misplace such a shell. At a charge of +3 a state with four unpaired electrons lay lowest in PBEsol, but had some of its charge in a band. So the one that was kept, with no unpaired electrons, may be an excited state, and that charge more stable than it seems.", "These further numbers aren't settled. A state at a charge of +3 isn't counted, since a carrier is held only weakly or loosely, and a distortion that wasn't calculated might trap it. If it is counted, then by HSE06's own states, at +3, +1, 0, −1 and −2, the uncounted state at a charge of +3 misses being stable by 0.53 eV. The energy of so spread a hole depends on the cell. At its one k-point, the perfect crystal's highest filled level lies 0.08 eV below the valence-band top, and the hole gains up to 0.10 eV by exchange with itself.", "HSE06 often makes so wide a gap too narrow, by a few tenths of an eV or, in the widest, by over 2 eV, so levels may lie further from one edge or both than is given, and one just inside the true gap may be missed.", "The remaining notes are on the crystal's structure and ground state.", "Its volume ends 6% larger than in the measured structure from which it began, which is beyond the usual error.", "The crystal lies 19 meV per atom above another structure of this formula, one built by analogy with a form of HfP₂O₇, in space group P2_1/c."]}, "run_times": {"this_property": ["Our DFT code, r²SCAN single point (20 atoms, 36 k-points): 9 s on 4 vCPUs (Intel Xeon).", "Our DFT code, HSE06 single point with band energies (20 atoms, 24 k-points, bands at 3 k-points): 65 s on 16 vCPUs (Intel Xeon).", "Our DFT code, r²SCAN single point with band energies (20 atoms, 90 k-points, bands at 4 k-points): 20 s on 4 vCPUs (Intel Xeon).", "Our DFT code, r²SCAN DFPT Γ-point phonons, permittivity and Born charges with their ground state (20 atoms, 36 k-points, further k-points of its own for the field's response): 35 s on 16 vCPUs (AMD EPYC).", "pydefect, finite-size charge corrections, 46 runs: 2 to 4 s each on 4 vCPUs, summing to 1.9 min.", "Its runs, timed or not, include those on the perfect crystal, and the semilocal search for the defect's structures."]}}